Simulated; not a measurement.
{"formula": "Y3Pd2AuIn3", "space_group": "P-62m", "property": "electric field gradients and quadrupole couplings", "method": {"name": "r²SCAN", "program": "our DFT code", "known_error": "These runs use's own PAW data, which differ from the ground state's."}, "notes": ["The gradients are for atoms at rest. Vzz is the tensor's principal value of largest size. A coupling is the size of eQVzz/h, for the isotope's tabulated quadrupole moment Q (Stone, IAEA, INDC(NDS)-0833, 2021).", "Spin–orbit coupling is left out, which can move the gradients at and beside Au and In. In our tests it moved some heavy elements' by next to nothing, and Bi's in Bi₂Se₃ by over half."], "caution": "Some of these results are doubtful; see the notes after them.", "structure": {"cell": {"a": 7.784, "c": 3.794}, "sites": [["Y", "3f", 0.4046, 0, 0], ["Pd", "2d", "1/3", "2/3", 0.5], ["Au", "1a", 0, 0, 0], ["In", "3g", 0.7301, 0, 0.5]], "relaxed_in": "r²SCAN", "starting_structure": "a calculated one from the Open Quantum Materials Database"}, "values": {"sites": {"Y": {"Vzz_1e21_V_per_m2": 2.9, "asymmetry": 0.44}, "Pd": {"Vzz_1e21_V_per_m2": 16.2, "asymmetry": 0.0, "isotope": "105Pd", "quadrupole_coupling_size_MHz": 259, "highest_NQR_line_MHz": 77.7}, "Au": {"Vzz_1e21_V_per_m2": 14.6, "asymmetry": 0.0, "Vzz_axis": "along c", "isotope": "197Au", "quadrupole_coupling_size_MHz": 194, "highest_NQR_line_MHz": 96.8}, "In": {"Vzz_1e21_V_per_m2": -11.5, "asymmetry": 0.47, "isotope": "115In", "quadrupole_coupling_size_MHz": 215, "highest_NQR_line_MHz": 35.3}}}, "ground_state": {"method": "r²SCAN", "program": "our DFT code", "energy_above_hull_meV_per_atom": 32, "magnetic_order": "none"}, "notes_on_the_results": {"notes": ["By Löwdin's projections in our DFT code, Au's d orbitals hold 9.57 electrons, and dxy + dx²−y² − (dxz + dyz)/2 − dz² is +0.01, with z along the axis of Vzz. These counts move charge from anions to cations, so they compare only between sites with like neighbours, and to about 0.03 electron. A positive imbalance makes Vzz more positive, but uneven p orbitals, which aren't counted, often outweigh it.", "The gradient at Pd is what is left of large parts that cancel. In our repeats of gradients over 0.3 × 10²¹ V/m² that passed our other checks, our DFT code's and VASP's sizes differed by over a quarter at 3 of 36 sites of Pd.", "The gradient at Au is less sure than the known error says. Those of linear gold(I) were 11 to 38% too small, and those of square-planar gold(III) up to 1.9 mm/s off, most of all where the measured one is near zero.", "At Y, Pd and In, a coarser mesh of k-points may change the gradient by up to a quarter, or by 0.04 × 10²¹ V/m² where it is small."]}, "run_times": {"this_property": ["Our DFT code, r²SCAN single point with electric field gradients (9 atoms, 2,662 k-points): 2.9 min on 4 vCPUs (Intel Xeon).", "Our DFT code, r²SCAN single point with electric field gradients on a coarser k-mesh as a check (9 atoms, 1,088 k-points): 70 s on 4 vCPUs (Intel Xeon).", "Our DFT code, r²SCAN single point (9 atoms, 637 k-points): 45 s on 4 vCPUs (AMD EPYC).", "Together these used 19 vCPU-minutes."]}}